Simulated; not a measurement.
{"formula": "TaRuAs", "space_group": "F-43m", "property": "lattice thermal conductivity", "of": {"temperature_K": 300}, "method": {"name": "the phonons' Boltzmann equation with three-phonon, four-phonon and isotope scattering, and wave-like tunnelling between branches, on forces from r²SCAN", "program": "The DFT code, phono3py 4.13 and FourPhonon 1.3, with our own scripts for the force constants", "known_error": "In our test of r²SCAN near 300 K on 44 crystals that are bonded in three dimensions, it lay typically 13% above single crystals' measured values and 50% above polycrystals', and one in ten was off by a factor of 2."}, "notes": ["The conductivity is a mean over directions, for the perfect lattice as it is at 0 K, whether or not that survives to this temperature.", "The force constants were fitted to the forces in 78 randomly displaced supercells, with Born charges found by perturbation theory with r²SCAN.", "The strongest bonds set the cubic forces' share, which says little of a loosely held atom.", "The carriers' medians are weighted by the heat that each mode carries, and that of the free path needn't be the product of the other two. These medians follow whichever modes still carry the heat, so more scattering can raise them.", "Branches are counted from the lowest at each wavevector.", "The phonons' mesh has 4,913 wavevectors, and a listed mode's share of the heat is that of all its equivalent wavevectors together. The modes nearest Γ also stand for the longer waves that the mesh misses, so their shares, and those of the lowest frequencies, depend on the mesh.", "The grains' walls are taken to scatter every phonon.", "The crystal is taken as perfectly ordered, and any mixing of its elements on one kind of site, as in a solid solution, would usually lower the conductivity, and greatly if their masses differ widely.", "Wavevectors q are in the reciprocal axes of the conventional cell.", "The values leave out spin–orbit coupling."], "values": {"conductivity_W_per_m_K": 27, "isotopically_pure_conductivity_W_per_m_K": 28, "conductivity_in_100_nm_grains_W_per_m_K": 15, "frequency_below_which_heat_is_carried_in_100_nm_grains_cm-1": {"50%": 104, "90%": 185}, "percent_of_heat_by_the_lowest_three_branches_in_100_nm_grains": 81, "lattice_thermal_diffusivity_mm2_per_s": 12, "isochoric_heat_capacity_MJ_per_m3_K": 2.22, "heat_carriers": {"median_free_path_nm": 59, "median_speed_km_per_s": 2.6, "median_lifetime_ps": 20, "percent_of_heat_capacity_that_carries_half_the_heat": 3.8}, "frequency_below_which_heat_is_carried_cm-1": {"50%": 82, "90%": 170}, "percent_of_heat_by_frequency_cm-1": {"0 to 20": 6, "20 to 40": 16, "40 to 60": 12, "60 to 80": 14, "80 to 100": 15, "100 to 120": 14, "120 to 140": 8, "140 to 160": 3, "160 to 180": 5, "180 to 200": 3, "over 200": 5}, "percent_of_heat_by_branch": {"1": 30, "2": 28, "3": 30, "4": 3, "5": 3, "6": 3, "7 to 9": 2}, "modes_that_carry_the_most_heat": [{"branch": 3, "at": "q = (1/17, 1/17, 1/17)", "equivalent_wavevectors": 8, "frequency_cm-1": 30, "speed_km_per_s": 5.3, "lifetime_ps": 200, "percent_of_heat": 4.7}, {"branch": 3, "at": "q = (2/17, 0, 0)", "equivalent_wavevectors": 6, "frequency_cm-1": 33, "speed_km_per_s": 4.9, "lifetime_ps": 150, "percent_of_heat": 2.1}, {"branch": 3, "at": "q = (3/17, 1/17, 1/17)", "equivalent_wavevectors": 24, "frequency_cm-1": 56, "speed_km_per_s": 5.0, "lifetime_ps": 41, "percent_of_heat": 1.8}, {"branch": 2, "at": "q = (1/17, 1/17, 1/17)", "equivalent_wavevectors": 8, "frequency_cm-1": 14, "speed_km_per_s": 2.4, "lifetime_ps": 360, "percent_of_heat": 1.8}, {"branch": 1, "at": "q = (1/17, 1/17, 1/17)", "equivalent_wavevectors": 8, "frequency_cm-1": 14, "speed_km_per_s": 2.4, "lifetime_ps": 360, "percent_of_heat": 1.8}, {"branch": 3, "at": "q = (2/17, 2/17, 0)", "equivalent_wavevectors": 12, "frequency_cm-1": 48, "speed_km_per_s": 5.1, "lifetime_ps": 60, "percent_of_heat": 1.5}, {"branch": 2, "at": "q = (3/17, 1/17, 1/17)", "equivalent_wavevectors": 24, "frequency_cm-1": 29, "speed_km_per_s": 2.7, "lifetime_ps": 110, "percent_of_heat": 1.5}, {"branch": 1, "at": "q = (3/17, 1/17, 1/17)", "equivalent_wavevectors": 24, "frequency_cm-1": 28, "speed_km_per_s": 2.6, "lifetime_ps": 120, "percent_of_heat": 1.4}], "heat_capacity_weighted_anharmonic_linewidth_percent_of_frequency": 0.35, "cubic_forces_at_classical_thermal_displacements_percent_of_harmonic": 11, "four_phonon_percent_of_heat_carrying_phonons_scattering": 2, "tunnelling_percent_of_conductivity": 0}, "structure": {"cell": {"a": 5.934}, "sites": [["Ta", "4a", 0, 0, 0], ["Ru", "4c", 0.25, 0.25, 0.25], ["As", "4b", 0.5, 0.5, 0.5]], "relaxed_in": "r²SCAN", "starting_structure": "a calculated one from the Alexandria database"}, "ground_state": {"method": "r²SCAN", "program": "dft", "energy_above_hull_meV_per_atom": 0, "magnetic_order": "none"}, "notes_on_the_results": {"notes": ["The conductivity would be 3% higher without four-phonon scattering, and 2% lower in the relaxation-time approximation.", "Our own correction for the longest sound waves, which phono3py's mesh samples poorly, gives 7% of the conductivity.", "By the fitted force constants, the lowest optical mode at Γ is 180 cm⁻¹, with 54% of its kinetic energy on As and 41% on Ta; and the lowest mode of the waves that double the cell, at L, is 100 cm⁻¹, moving the atoms mostly across the wavevector, with 58% of its kinetic energy on Ta, 30% on Ru and 12% on As. A mode can be low because its atoms are heavy, so these shares needn't show which atom is held most loosely.", "A separate calculation of its harmonic spectrum, by frozen waves, found no imaginary mode at its own wavevectors.", "The remaining notes are on the crystal's structure and ground state.", "At its size, the gap in r²SCAN is typically 20 to 40% too narrow, by our tests, and can be under half the real one."]}, "run_times": {"this_property": ["Drawing of randomly displaced supercells: 1 s on 4 vCPUs (AMD EPYC).", "r²SCAN single point, 78 runs: from 15 s (24 atoms, 12 k-points) to 40 s (27 atoms, 18 k-points) on 4 vCPUs (AMD EPYC), summing to 36 min.", "r²SCAN single point, 4 runs (30 atoms): from 19 s (36 k-points) to 27 s (48 k-points) on 16 vCPUs (AMD EPYC), summing to 92 s.", "r²SCAN DFPT permittivity and Born charges with their ground state (3 atoms, 432 k-points, further k-points of its own for the field's response): 14 s on 4 vCPUs (AMD EPYC).", "phono3py and FourPhonon, phonon Boltzmann transport with three-phonon scattering and randomly sampled four-phonon processes, after a fit of force constants to given forces (3 atoms, 4,913 three-phonon q-points): 89 s on 16 vCPUs (AMD EPYC).", "Together these used 3.2 vCPU-hours."]}}